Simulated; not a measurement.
{"formula": "Cs2KSbBr6", "space_group": "P2_1/c", "property": "Mössbauer parameters", "of": {"nucleus": "121Sb"}, "method": {"name": "r²SCAN+rVV10", "program": "dft", "known_error": "In our tests its isomer shifts missed 16 measured ones by 0.5 mm/s on average, and its quadrupole couplings missed 83 measured ones of various elements, three of them Sb's, by 10% in the median."}, "notes": ["The parameters are for atoms at rest. Velocities are for the γ ray of 37.13 keV. The coupling is eQVzz, for the ground level's tabulated quadrupole moment Q of −543 mb (Stone, IAEA, INDC(NDS)-0833, 2021).", "The isomer shift is against InSb, from the density at the nucleus by a straight line that is fitted to the measured shifts of 16 sites. In our tests that line put InSb itself at +0.47 mm/s, and not at zero. How well it ranks similar crystals hasn't been tested.", "Spin–orbit coupling is left out, which can move the gradients at and beside Sb. In our tests it moved some heavy elements' by next to nothing, and Bi's in Bi₂Se₃ by over half.", "The remaining notes are on the crystal's structure and ground state.", "The gap of a halide in r²SCAN+rVV10 is typically 25 to 35% too narrow, by our tests.", "With spin–orbit coupling a gap in r²SCAN+rVV10 is usually too narrow, so it needn't be nearer the real one than the gap without."], "values": {"sites": {"Sb": {"isomer_shift_mm_per_s": -9.91, "quadrupole_coupling_mm_per_s": 0.35, "Vzz_1e21_V_per_m2": -0.8, "asymmetry": 0.5, "Vzz_axis": "at 80° to its shortest bond (to Br)"}}}, "structure": {"cell": {"a": 7.868, "b": 8.434, "c": 14.125, "beta": 124.04}, "sites": [["Cs", "4e", 0.2781, 0.0713, 0.7521], ["K", "2a", 0, 0, 0], ["Sb", "2d", 0.5, 0, 0.5], ["Br", "4e", 0.1981, 0.0052, 0.2647], ["Br", "4e", 0.237, 0.6777, 0.0342], ["Br", "4e", 0.3569, 0.2144, 0.0332]], "relaxed_in": "r²SCAN+rVV10", "starting_structure": "a calculated one from the Alexandria database"}, "ground_state": {"method": "r²SCAN+rVV10", "program": "dft", "energy_above_hull_meV_per_atom": 26, "magnetic_order": "none"}, "notes_on_the_results": {"notes": ["By Löwdin's projections, Sb's valence shell holds 1.97 s and 2.07 p electrons, of which the p orbital along the axis of Vzz holds 0.70 electrons, and the two across it 0.69 each on average. These counts move charge from anions to cations, so they compare only between sites with like neighbours, and to about 0.03 electron. In our tests an imbalance of under 0.2 electron followed the gradient poorly. In a few test crystals an s electron was worth about −19 mm/s of shift, and a p electron +1."]}, "run_times": {"this_property": ["r²SCAN+rVV10 single point with electric field gradients (20 atoms, 60 k-points): 20 s on 16 vCPUs (Intel Xeon).", "r²SCAN+rVV10 single point (20 atoms, 60 k-points): 44 s on 16 vCPUs (Intel Xeon).", "Together these used 17 vCPU-minutes."]}}